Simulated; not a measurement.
{"formula": "Sc3CoAl", "space_group": "C2/m", "property": "relaxed structure and formation energy", "method": {"name": "r²SCAN", "program": "dft", "known_error": "On magnetic metals in our tests, it missed measured formation enthalpies by 0.08 eV per atom and volumes by 2% on average. Its competing phases and elements may have used any of our builds. Put on one zero, their energies agreed within 0.13 meV per atom in nine of ten, but about one magnetic run in fifty ended in another state."}, "notes": ["A learned potential took the relaxation's first steps, and DFT finished it. No distortion of lower symmetry was looked for, except any that an order of spins or orbitals brings, so the crystal may be unstable against one.", "The hull is built from a list of measured and predicted phases of these elements, in the same method. Most of those were relaxed by a learned potential and then loosely by DFT, which in a few left the potential's cell as it was.", "In our tests the cohesive energies of 22 transition metals missed by 0.4 eV per atom on average, and a compound carries its elements' errors in proportion.", "The states at the Fermi level are averaged over about 0.1 eV.", "A label such as Sc1 counts that element's sites, in the structure's order.", "The formation energy is relative to hcp Sc (ferromagnetic in r²SCAN, unlike the real metal; the moments lower that metal by about 40 meV per Sc atom), ferromagnetic fcc Co (lower in r²SCAN than its usual form) and fcc Al.", "Our list of phases has no other structure of this formula, so none was compared.", "r²SCAN puts the magnetic metals Cr, Fe and Co too low in energy beside many of their compounds, so one that has been made can seem unstable, most of all where that element is among its competing phases. In our tests, the formation energies of CoSb, Co₂P, Zr₂Co, HfCo₂, FeGe, FeSi and Cr₃Si lay about 0.1 to 0.2 eV per atom above measured ones, but those of Pt's alloys with Cr or Fe (CrPt₃, FePt, FePt₃ and Fe₃Pt) lay about as far below."], "caution": "Some of these results are doubtful; see the notes after them.", "values": {"formation_energy_eV_per_atom": -0.267, "energy_above_hull_meV_per_atom": 87, "cohesive_energy_eV_per_atom": 4.35, "band_gap_eV": 0.0, "states_at_fermi_level_per_eV_per_atom": 0.74, "unenhanced_sommerfeld_coefficient_mJ_per_K2_per_mol_of_atoms": 1.73, "density_g_per_cm3": 3.84, "volume_Å3_per_atom": 19.12, "magnetic_order": "antiferromagnetic", "kind_of_order_is_decided_in_this_method": false, "net_moment_μB_per_formula_unit": 0.0, "dimensions_of_bonding": 3, "is_polar": false, "nearest_neighbours_Å": {"Co–Al": 2.55, "Sc–Co": 2.59}, "neighbours": {"Sc1": "1 Co at 2.59 Å, 4 Al at 2.96 Å and 7 Sc at 3.16 to 3.47 Å", "Sc2": "3 Co (1 at 2.63 and 2 at 2.73 Å), 3 Al (1 at 2.93 and 2 at 2.95 Å) and 6 Sc at 3.02 to 3.18 Å", "Sc3": "3 Co (2 at 2.63 and 1 at 3.25 Å, the nearest two 99° apart), 1 Al at 3.00 Å and 9 Sc at 3.02 to 3.67 Å [1 more Al at 3.55 Å]", "Co": "2 Al at 2.55 Å and 7 Sc (6 at 2.59 to 2.73 and 1 at 3.25 Å)", "Al": "2 Co at 2.55 Å (103° apart), 8 Sc at 2.93 to 3.00 Å and 1 Al at 2.96 Å"}, "shortest_distances_of_other_pairs_Å": {"Co–Co": 3.99}, "lowest_mixture_of_other_formulas": [{"formula": "Sc8CoAl3", "space_group": "P6_3mc", "share_of_atoms": 0.6, "formation_energy_eV_per_atom": -0.345, "structure_is_by_analogy": true}, {"formula": "Sc3Co2Al", "space_group": "P4/mmm", "share_of_atoms": 0.3, "formation_energy_eV_per_atom": -0.393, "structure_is_from": "Alexandria"}, {"formula": "ScCo", "space_group": "Pm-3m", "share_of_atoms": 0.1, "formation_energy_eV_per_atom": -0.295, "structure_is_from": "the Materials Project"}], "energy_above_that_mixture_meV_per_atom": 87}, "structure": {"cell": {"a": 15.083, "b": 3.986, "c": 6.375, "beta": 93.86}, "sites": [["Sc", "4i", 0.0033, 0, 0.248], ["Sc", "4i", 0.2132, 0, 0.3332], ["Sc", "4i", 0.3522, 0, 0.0144], ["Co", "4i", 0.167, 0, 0.7243], ["Al", "4i", 0.4018, 0, 0.4777]], "relaxed_in": "r²SCAN", "before_relaxation": {"source": "a calculated one from the Alexandria database", "space_group": "C2/m", "cell": {"a": 15.084, "b": 3.99, "c": 6.391, "beta": 93.48}, "sites": [["Sc", "4i", 0.004, 0, 0.2473], ["Sc", "4i", 0.2133, 0, 0.3333], ["Sc", "4i", 0.3533, 0, 0.0134], ["Co", "4i", 0.1677, 0, 0.7246], ["Al", "4i", 0.4022, 0, 0.4796]]}}, "notes_on_the_results": {"notes": ["The magnetic order is undecided, since the lowest states are too close to rank with confidence. Only some starts reach its moments, and DFT often gives such a metal moments that the real one lacks, so this one's may not be real."]}, "run_times": {"relaxation_and_ground_state": ["The learned potential PET-OMat, first guess at the structure, which DFT may not use (10 atoms): 14 s on 4 vCPUs (AMD EPYC).", "r²SCAN single point, 4 runs (10 atoms): from 15 s (200 k-points, light settings) to 27 s (48 k-points, spin-polarised) on 4 vCPUs (AMD EPYC), summing to 81 s.", "r²SCAN single point, 25 runs: from 10 s (10 atoms, 200 k-points, spin-polarised, light settings) to 3.9 min (20 atoms, 320 k-points, spin-polarised) on 16 vCPUs (AMD EPYC), summing to 16 min.", "r²SCAN relaxation, 5 runs (spin-polarised): from 41 s (10 atoms, 200 k-points, 4 steps) to 2.0 min (20 atoms, 320 k-points, 5 steps) on 16 vCPUs (AMD EPYC), summing to 5.0 min.", "r²SCAN single point with band energies (20 atoms, 320 k-points, bands at 180 k-points, spin-polarised): 3.0 min on 16 vCPUs (AMD EPYC).", "Together these used 6.5 vCPU-hours."]}}